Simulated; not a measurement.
{"formula": "Cu2In2Te3S", "space_group": "C2", "property": "doping limits", "method": {"name": "r²SCAN+rVV10 supercells of the charged native defects, at one k-point, corrected for their size, and set against HSE06's band edges", "program": "VASP 6.6.1, with our DFT code for the band edges and the permittivity, and pydefect 0.10.1 for the correction", "known_error": "Where two crystals' limits differed by 0.75 eV or more, the one with the lower value had reached the higher measured carrier density in 26 of 26 p-type pairs, mostly against three oxides, and 36 of 47 n-type ones, and in wide gaps the limits can be too hopeful by 0.7 eV or more."}, "notes": ["A limit is the Fermi level at which the first of these native defects costs nothing, and says nothing of whether a dopant dissolves or is shallow.", "The remaining notes are on the crystal's structure and ground state.", "r²SCAN+rVV10 puts Cu's and Ag's filled d levels too high, so such a compound's gap is typically 0.6 to 1.1 eV too narrow, and can close.", "With spin–orbit coupling a gap in r²SCAN+rVV10 is usually too narrow, so it needn't be nearer the real one than the gap without."], "caution": "Some of these results are doubtful; see the notes after them.", "structure": {"cell": {"a": 13.473, "b": 6.014, "c": 6.04, "beta": 116.6}, "sites": [["Cu", "4c", 0.1131, 0, 0.8351], ["In", "4c", 0.1203, 0.4564, 0.3844], ["Te", "2a", 0, 0.759, 0], ["Te", "4c", 0.2492, 0.7257, 0.7884], ["S", "2b", 0, 0.2036, 0.5]], "relaxed_in": "r²SCAN+rVV10", "starting_structure": "a calculated one from the Open Quantum Materials Database"}, "values": {"host_band_gap_eV": 0.99, "p_type_limit_above_valence_band_eV": -0.28, "n_type_limit_below_conduction_band_eV": 0.22, "growth_for_these_limits": "the best for each doping"}, "ground_state": {"method": "r²SCAN+rVV10", "program": "our DFT code", "energy_above_hull_meV_per_atom": 20, "magnetic_order": "none"}, "notes_on_the_results": {"notes": ["The limits are from vacancies of Cu, In, Te and S; interstitial Cu, In, Te and S; the antisites S on Cu, S on In, Te on Cu, Te on In, Cu on S, Cu on Te, In on S, In on Te, In on Cu and Cu on In. Net charges are in brackets, with any spin. With its electrons paired, each is taken at its usual charges, or, if it has none, at growing charges of both signs, up to one that is too great for it, and beyond 4 only as far as its ions' full charges lead. Unpaired electrons are tried where one of those states has a level for them. A listed state needn't be the defect's stable one anywhere in the gap, and at a high charge may include carriers that the host traps beside it. The supercell has 48 atoms, and its images lie 11.3 Å apart. There, at one mean-value k-point, away from Γ, VASP relaxed 111 defect structures with PBEsol, and then, with r²SCAN+rVV10, each defect's best at each charge that it held. A relaxation stops, often at its first step in the second functional, once it is predicted to gain under 4 meV more in the first or 8 meV in the second, and that gain is counted. One that runs out of steps may have up to 50 meV left. The size correction (after Kumagai and Oba) uses a static permittivity of 12.5 to 13.7 by axis, from our DFT code's perturbation theory with r²SCAN. That functional gives this crystal a direct gap of only 0.45 eV, so the permittivity is a rough one, from a coarse k-mesh that avoids the points of high symmetry.", "Aligned by the mean electrostatic potential, HSE06's valence-band top lies 0.42 eV below r²SCAN+rVV10's, and its conduction-band bottom 0.15 eV above r²SCAN+rVV10's, whose gap is 0.43 eV with the supercell's settings. These values leave out spin–orbit coupling, which narrows the ground state's gap by 0.12 eV. The chemical potentials are bounded by the crystal's competing phases, calculated in our DFT code with r²SCAN+rVV10 at 0 K. Any lower form of its own formula is ignored. These energies put the crystal 20 meV per atom above its competing phases of other formulas, which is within the functional's error, so it is taken as level with them, which narrows the chemical potentials' range or fixes them.", "p-type limit: −0.28 eV, counted from the valence-band top into the gap, and so inside the band. Only with the Fermi level there would In on Cu (2+) cost nothing. By HSE06's edges that is too near the edge to tell whether p-type doping is hindered. This is with chemical potentials, counted from the elements at 0 K, of −0.14 eV for Cu, −1.19 eV for In, 0.00 eV for Te and −0.60 eV for S, in equilibrium with elemental Te, solid CuInS₂ from the Materials Project, solid CuInTe₂ from the Materials Project and solid CuTe from the Materials Project.", "In that growth, with the Fermi level at the valence-band top, the formation energies, in the order in which the donors would pin it, are 0.57 eV for In on Cu (2+), 0.73 eV for interstitial Cu (+), 2.40 eV for interstitial In (3+), 0.97 eV for Te on In (+), 2.12 eV for the Te vacancy (2+), 2.42 eV for interstitial In (2+, spin 1/2), 1.49 eV for In on Cu (+, spin 1/2), 4.52 eV for In on Te (3+), 1.56 eV for Te on Cu (+), 2.55 eV for In on S (+), 2.73 eV for interstitial In (+), 2.81 eV for Cu on S (+), 2.88 eV for S on In (+), 2.97 eV for Cu on Te (+), 3.00 eV for S on Cu (+), 3.09 eV for In on Te (+) and 3.09 eV for the Te vacancy (+, spin 1/2). Where a defect costs more at a greater charge, by these energies it never takes that charge with the Fermi level in the gap. In on Cu (2+) has 1 S at 2.52 Å and 3 Te at 2.79 Å, where Cu had 1 S at 2.27 Å and 3 Te at 2.57 to 2.60 Å.", "n-type limit: 0.22 eV, counted from the conduction-band bottom into the gap. With the Fermi level there, the Cu vacancy (−) and Cu on In (2−) cost nothing. By HSE06's edges that is too near the edge to tell whether n-type doping is hindered. This is with chemical potentials, counted from the elements at 0 K, of 0.00 eV for Cu, −0.97 eV for In, −0.18 eV for Te and −0.78 eV for S, in equilibrium with elemental Cu, solid CuInS₂ from the Materials Project and solid CuInTe₂ from the Materials Project.", "In that growth, with the Fermi level at the conduction-band bottom, the formation energies, in the order in which the acceptors would pin it, are −0.22 eV for the Cu vacancy (−), −0.45 eV for Cu on In (2−), 0.11 eV for Cu on In (−, spin 1/2), 0.43 eV for the In vacancy (3−), 0.78 eV for the In vacancy (2−, spin 1/2), 1.57 eV for the Te vacancy (2−), 1.71 eV for the S vacancy (2−), 2.60 eV for Cu on Te (3−), 2.69 eV for Cu on S (3−), 2.20 eV for interstitial S (2−), 3.37 eV for In on S (3−), 4.03 eV for In on Te (3−), 3.04 eV for interstitial Te (2−), 3.13 eV for In on Te (2−, spin 1/2), 3.51 eV for In on S (2−, spin 1/2), 1.87 eV for Cu on Te (−), 1.92 eV for the S vacancy (−, spin 1/2), 1.96 eV for interstitial S (−, spin 1/2), 2.05 eV for the Te vacancy (−, spin 1/2), 2.24 eV for Cu on S (−), 2.30 eV for In on Te (−), 2.64 eV for In on S (−) and 2.93 eV for interstitial Te (−, spin 1/2). Where a defect costs more at a greater charge, by these energies it never takes that charge with the Fermi level in the gap. For interstitial Te (3−) there is only a rough estimate from PBEsol, by which it would pin the Fermi level later. Around the Cu vacancy (−), its nearest S (at first 2.27 Å away) moves by under 0.05 Å on average, and its 3 nearest Te (at first 2.57 to 2.60 Å away) move about 0.15 Å inwards.", "The S vacancy (2+), the S vacancy (+), S on Cu (3+), S on Cu (2+), S on In (3+), S on In (2+), Te on Cu (3+), Te on Cu (2+), Te on In (3+), Te on In (2+), Cu on S (3+), Cu on S (2+), Cu on Te (3+), Cu on Te (2+), In on S (3+), In on S (5+), In on S (2+), In on S (4+), In on Te (5+), In on Te (2+) and In on Te (4+) are left out, since each doesn't hold that charge here, and takes electrons from the valence band or from distant atoms. Cu on Te (2−) is left out, since it doesn't hold that charge here, and gives electrons to the conduction band or to distant atoms. Whether a defect holds a charge was tested only in PBEsol or r²SCAN, so a state that is left out might be held with the Fermi level between r²SCAN's band edge and HSE06's. The p-type limit lies beyond r²SCAN's own band edge, so such a state could pin the Fermi level sooner. A hole or an electron in a wide orbital that is made of a band's own states is taken to move with that band's edge from r²SCAN to HSE06. The formation energies above include that change, which is 0.15 eV for the Te vacancy (+, spin 1/2), 0.83 eV for S on Cu (+), 0.83 eV for S on In (+), 0.83 eV for Cu on S (+), 0.83 eV for Cu on Te (+), 0.83 eV for In on Te (+), 1.66 eV for In on Te (3+), 0.42 eV for the S vacancy (−, spin 1/2), 0.42 eV for the Te vacancy (−, spin 1/2), 0.42 eV for the In vacancy (2−, spin 1/2), 0.15 eV for interstitial Te (−, spin 1/2), 0.42 eV for Cu on In (−, spin 1/2), 0.42 eV for In on S (2−, spin 1/2), 0.29 eV for In on Te (3−) and 0.15 eV for In on Te (2−, spin 1/2)."]}, "run_times": {"this_property": ["Our DFT code, r²SCAN single point, 2 runs (8 atoms): 14 s (50 k-points) and 20 s (200 k-points) on 4 vCPUs.", "Our DFT code, r²SCAN single point with band energies, 3 runs (8 atoms): from 10 s (5×5×5 k-mesh, bands at 4 k-points) to 40 s (96 k-points, bands at 194 k-points) on 4 vCPUs, summing to 67 s.", "Our DFT code, HSE06 single point with band energies (8 atoms, 75 k-points, bands at 1 k-point): 2.0 min on 16 vCPUs (Intel Xeon).", "Our DFT code, HSE06 single point (8 atoms, 75 k-points): 62 s on 16 vCPUs (AMD EPYC).", "Our DFT code, r²SCAN DFPT permittivity and Born charges with their ground state (8 atoms, 48 k-points): 6.6 min on 4 vCPUs (AMD EPYC 9R45).", "Our DFT code, r²SCAN DFPT Γ-point phonons with their ground state (8 atoms, 48 k-points): 29 min on 4 vCPUs (AMD EPYC 9R45).", "pydefect, finite-size charge corrections, 155 runs: 1 to 3 s each on 4 vCPUs (AMD EPYC), summing to 5.6 min.", "Its runs, timed or not, include those on the perfect crystal, and any on an element, but not those behind its hull of competing phases."]}}